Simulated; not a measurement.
{"formula": "CsRb3Ag2Bi2", "space_group": "Pm", "property": "orbital make-up of the electronic states", "method": {"name": "r²SCAN+rVV10, with Löwdin's projections of the states", "program": "our DFT code", "known_error": "In our tests on 61 crystals, our DFT code and VASP agreed within 0.05 eV on a centre and 1 point on a share nine times in ten, but another choice of orbitals often changes a share by 10 to 60% of itself, and typically moves a centre by 0.1 eV, or by 0.3 for an early metal's d and 0.7 for a metal's p."}, "notes": ["Our DFT code projects the states on free atoms' orbitals, made orthogonal by Löwdin's method, and our own script averages over energy, so counts and shares are approximate.", "A shell's centre is the mean energy of the middle 80% of its filled states, over all its element's atoms, and its marks are the means around their 10% and 90% points. Its count includes its share of the bonds, so a formally empty shell has one too.", "The shares of the highest filled and the lowest empty state are means over any states that are degenerate with them. Those within 0.3 eV can differ, since a flatter band nearby can outweigh that state.", "The empty d shell of Cs isn't projected on, so the other atoms' shares take in part of that weight.", "These states are calculated without spin–orbit coupling, which would split Bi 6p, Cs 5p and Rb 4p.", "The remaining notes are on the crystal's structure and ground state.", "The gap in r²SCAN+rVV10 is typically 20 to 30% too narrow, by our tests.", "With spin–orbit coupling a gap in r²SCAN+rVV10 is usually too narrow, so it needn't be nearer the real one than the gap without."], "caution": "Some of these results are doubtful; see the notes after them.", "structure": {"cell": {"a": 6.792, "b": 6.621, "c": 7.305, "beta": 105.73}, "sites": [["Cs", "1a", 0, 0, 0], ["Rb", "1a", 0.3535, 0, 0.6723], ["Rb", "1b", 0.0645, 0.5, 0.3381], ["Rb", "1b", 0.7165, 0.5, 0.6692], ["Ag", "2c", 0.5384, 0.2504, 0.1713], ["Bi", "1a", 0.7851, 0, 0.442], ["Bi", "1b", 0.2859, 0.5, 0.9043]], "relaxed_in": "r²SCAN+rVV10", "starting_structure": "a calculated one from the Open Quantum Materials Database"}, "values": {"filled_shells": {"Cs 5p": {"electrons_per_atom": 6.0, "centre_eV": -9.43, "lower_mark_eV": -9.8, "upper_mark_eV": -9.2}, "Rb 4p": {"electrons_per_atom": 6.0, "centre_eV": -12.08, "lower_mark_eV": -12.3, "upper_mark_eV": -11.9}, "Ag 4d": {"electrons_per_atom": 9.9, "centre_eV": -3.82, "lower_mark_eV": -4.2, "upper_mark_eV": -3.4}, "Bi 6s": {"electrons_per_atom": 1.8, "centre_eV": -9.66, "lower_mark_eV": -10.0, "upper_mark_eV": -7.8}, "Bi 6p": {"electrons_per_atom": 4.5, "centre_eV": -0.77, "lower_mark_eV": -3.0, "upper_mark_eV": -0.1}}, "shares_within_0.3_eV_of_the_valence_band_top_percent": {"Bi 6p": 84, "Ag 4d": 5, "the rest": 12}, "shares_within_0.3_eV_of_the_conduction_band_bottom_percent": {"Bi 6p": 14, "Bi 6s": 13, "Ag 4d": 4, "the rest": 69}, "shares_of_the_highest_filled_state_percent": {"Bi 6p": 85, "Ag 4d": 5, "the rest": 10}, "shares_of_the_lowest_empty_state_percent": {"Bi 6s": 17, "Bi 6p": 9, "Ag 4d": 5, "the rest": 68}}, "ground_state": {"method": "r²SCAN+rVV10", "program": "our DFT code", "energy_above_hull_meV_per_atom": 4, "magnetic_order": "none"}, "notes_on_the_results": {"notes": ["Energies are from the valence-band top, and states are counted down to −12 eV, or −17 for Cs 5p, Rb 4p, Bi 6s and Bi 6p. A shell may have gaps between its marks, so its centre is a mean and needn't be a level. Weight in a distant band can pull a mark far out, and the centre too.", "The highest energy at which Cs 5p holds most of the states is −9.02 eV, and the next band begins 4.55 eV above that. The highest energy at which Rb 4p holds most of the states is −11.82 eV, and the next band begins 1.75 eV above that.", "The rest of the states lies in shells that aren't named, such as most elements' outer s, or in no orbital, as between the atoms. At the conduction-band bottom it is so large that the named shells are a poor description. Most metals' empty p shells aren't projected on, so their neighbours' counts and shares take in part of that weight."]}, "run_times": {"this_property": ["Our DFT code, r²SCAN+rVV10 single point with density of states (8 atoms, 4×4×4 k-mesh, 648-point k-mesh for the density of states): 75 s on 16 vCPUs (Intel Xeon)."]}}